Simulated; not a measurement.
{"subject": "a clean grain boundary", "material": "Cu (fcc)", "boundary": "Σ99 (557)[1-10] symmetric tilt boundary", "method": "Plane-wave PAW DFT in our DFT code, at 0 K, without vibrations or spin–orbit coupling. The cell is a periodic bicrystal of 70 atoms, with two equivalent boundaries about 13 Å apart. r²SCAN relaxed its atoms (to 0.01 eV/Å, from a shaken start in place of the program's test for saddles) and its third vector, with the other two held at r²SCAN's bulk lattice. The boundary's energy is the bicrystal's excess over the perfect crystal, on the same k-points in the plane. The work of separation is the energy to part one boundary into two faces in the same repeat, so it has no plastic work and no larger reconstruction. The faces are as the cut leaves them, and may keep part of the boundary. r²SCAN relaxed the faces on a coarser mesh, and their energy is on the bicrystal's. The values in PBEsol and RPBE are single points on r²SCAN's structures, scaled evenly to each method's own bulk volume. The bicrystal's mesh has 136 k-points, a Gaussian smearing of 0.15 eV is extrapolated to none, and the smooth cutoff's middle is 450 eV in r²SCAN, 450 eV in PBEsol and 450 eV in RPBE. The search for lower electronic states was on for these energies.", "search": "Potentials only proposed the structures. 7,545 trials, many with annealing, varied the grains' slide and the boundary's number of atoms, in repeats of up to 2 coincidence cells. Most ran on the learned potential NEP89, and the learned potential PET-MAD ranked the best. The first two searches, which were independent, ended on the same energy. r²SCAN relaxed 4 candidates, and this is the lowest that ended soundly, or the simplest within 0.003 J/m² plus 0.7% of it. The cut is the weakest that the potential found among 67 flat and wavy ones, with the two weakest compared in r²SCAN.", "lab_check": "This sort missed its lab check, of clean boundaries in metals. The median of three of our higher-energy boundaries stood for a polycrystal. The energies were measured hot, and ours are at 0 K. Works of separation are unchecked.", "our_tests": "These are of samples from all our crystals. Of 62 boundaries searched again, about three times as long and from other seeds, 4 fell by 3 to 5% in energy and no other by over 1%. In 30, grains 1.7 times as thick changed the energy by 1.3% on average (at most 6.5%), and the excess volume by 0.03 Å (10% of its mean). Relaxing 13 again, with no symmetry and the program's own tolerances and test for saddles, left 12 within 0.5%, while one grain of the other transformed. On six, VASP's r²SCAN was within 3% of our DFT code's in the work of separation, and in the energy within 4%, or 0.003 J/m² for a twin of 0.02.", "doubts": ["Some of these results are doubtful; see the notes after them."], "geometry": {"relation": "The upper grain is the lower one turned by 180° about the boundary's normal.", "disorientation_deg": 62.6, "lower_grain's_directions": {"x": "[1-10]", "y": "[7 7 -10]"}, "r²SCAN_lattice_constants_A": [3.576, 3.576, 3.576], "in_series": ["symmetric tilt about [1-10], at 90.6° (the tilt angle, which is 0° on (001))"]}, "boundary_energy_J_m2": {"r²SCAN": 0.643, "PBEsol": 0.66, "RPBE": 0.524}, "work_of_separation_J_m2": {"r²SCAN": 3.03, "PBEsol": 3.19, "RPBE": 2.14}, "agreement": "The methods agree on the sign of the boundary's energy, and span 21% of r²SCAN's value. The methods agree on the sign of the work of separation, and span 35% of r²SCAN's value.", "r²SCAN_form": {"about": "A bond joins atoms within 3.05 Å. An atom is disturbed if its nearest shells, of twelve or more atoms, lie, as a root mean square, over a tenth of the shortest bond from their places in either grain. A hole's radius is the distance from its middle to the nearest nucleus. Counts are for one boundary.", "excess_volume_A3_per_A2": 0.03, "repeat_in_coincidence_cells": 1, "repeat's_area_A2": 31.8, "the_boundary's_plane_is": "no mirror or glide plane", "disturbed_atoms_per_nm2": 69.2, "net_bonds_missing_per_nm2": 3.1, "bonds_cut_in_separation_per_nm2": 59.7, "shortest_distances_A": {"bicrystal": {"Cu–Cu": 2.36}, "bulk": {"Cu–Cu": 2.53}}, "roomiest_hole's_radius_A": {"bicrystal": 1.91, "bulk": 1.79}}, "r²SCAN_sites": {"about": "The 12 most disturbed of the boundary's unlike sites, and then the bulk's.", "columns": ["element", "height_over_the_boundary_A", "in_each_repeat", "bonds", "shortest_bond_A", "mean_bond_A", "voronoi_volume_A3", "bader_charge_e"], "rows": [["Cu", -2.52, 1, 12, 2.5, 2.57, 12.1, 0.03], ["Cu", -2.13, 1, 11, 2.36, 2.48, 11.1, -0.04], ["Cu", -1.18, 1, 12, 2.48, 2.52, 11.2, -0.01], ["Cu", -0.23, 1, 12, 2.47, 2.54, 11.6, 0.02], ["Cu", 0.82, 1, 12, 2.44, 2.55, 11.7, 0.01], ["Cu", -0.09, 1, 12, 2.43, 2.5, 11.0, -0.01], ["Cu", 0.89, 1, 12, 2.42, 2.5, 11.0, -0.02], ["Cu", -1.4, 1, 12, 2.41, 2.55, 11.7, 0.02], ["Cu", -4.38, 1, 12, 2.36, 2.55, 11.6, 0.0], ["Cu", 1.91, 1, 11, 2.4, 2.46, 10.9, -0.04], ["Cu", -3.21, 1, 11, 2.42, 2.5, 11.5, 0.0], ["Cu", 2.02, 1, 13, 2.46, 2.59, 11.8, 0.03], ["Cu", "bulk", null, 12, 2.53, 2.53, 11.4, 0.0]]}, "r²SCAN_other_forms": [{"repeat_in_coincidence_cells": 1, "boundary_energy_J_m2": 0.672, "excess_volume_A3_per_A2": 0.08}, {"repeat_in_coincidence_cells": 1, "boundary_energy_J_m2": 0.68, "excess_volume_A3_per_A2": 0.1}], "r²SCAN_structure": {"about": "The relaxed bicrystal, in Cartesian Å. One boundary lies at z = 12.60, and the other at about 0.", "cell": [[2.528, 0.0, 0.0], [1.264, 12.578, 0.0], [0.0, 0.0, 25.209]], "atoms": ["Cu 2.53 9.26 0.82", "Cu 1.26 11.35 0.88", "Cu 2.53 2.99 0.89", "Cu 1.26 0.88 0.92", "Cu 1.26 7.45 1.91", "Cu 2.53 5.34 2.02", "Cu 1.26 3.40 2.92", "Cu 2.53 11.76 2.99", "Cu 2.53 1.30 3.03", "Cu 1.26 9.61 3.17", "Cu 2.53 7.47 3.96", "Cu 1.26 5.35 4.38", "Cu 2.53 3.21 5.00", "Cu 1.26 11.50 5.12", "Cu 1.26 1.06 5.14", "Cu 2.53 9.37 5.47", "Cu 1.26 7.19 6.07", "Cu 2.53 5.06 6.65", "Cu 1.26 2.91 7.11", "Cu 2.53 0.76 7.24", "Cu 2.53 11.19 7.27", "Cu 1.26 9.05 7.66", "Cu 2.53 6.96 8.23", "Cu 1.26 4.70 8.90", "Cu 2.53 2.47 9.22", "Cu 1.26 0.30 9.33", "Cu 1.26 10.74 9.40", "Cu 1.26 8.34 10.09", "Cu 2.53 6.22 10.47", "Cu 2.53 3.92 11.20", "Cu 1.26 1.80 11.36", "Cu 2.53 10.09 11.43", "Cu 1.26 12.24 11.43", "Cu 2.53 7.79 12.37", "Cu 1.26 5.66 12.51", "Cu 1.26 3.32 13.42", "Cu 2.53 1.23 13.48", "Cu 1.26 9.59 13.50", "Cu 2.53 11.70 13.53", "Cu 2.53 5.13 14.51", "Cu 1.26 7.24 14.63", "Cu 2.53 9.18 15.52", "Cu 1.26 0.82 15.59", "Cu 1.26 11.27 15.63", "Cu 2.53 2.97 15.78", "Cu 1.26 5.11 16.56", "Cu 2.53 7.23 16.98", "Cu 1.26 9.37 17.60", "Cu 2.53 1.08 17.72", "Cu 2.53 11.51 17.74", "Cu 1.26 3.21 18.07", "Cu 2.53 5.39 18.67", "Cu 1.26 7.52 19.25", "Cu 2.53 9.66 19.71", "Cu 1.26 11.82 19.84", "Cu 1.26 1.38 19.88", "Cu 2.53 3.53 20.26", "Cu 1.26 5.62 20.83", "Cu 2.53 7.88 21.51", "Cu 1.26 10.11 21.82", "Cu 2.53 12.28 21.94", "Cu 2.53 1.84 22.00", "Cu 2.53 4.24 22.69", "Cu 1.26 6.36 23.08", "Cu 1.26 8.66 23.81", "Cu 2.53 10.78 23.96", "Cu 1.26 2.49 24.03", "Cu 2.53 0.33 24.04", "Cu 1.26 4.79 24.98", "Cu 2.53 6.92 25.12"]}, "notes_on_the_results": {"doubts": ["Few or none of the search's random starts led straight to this form, so a lower one may well exist.", "With all its atoms free, the cleaved cell's thin grains or its second boundary changed, and r²SCAN's work of separation was 2.94 J/m². So the half of it around that boundary was held, which can leave the work a few per cent high.", "On the final mesh the cleaved cell has a force of 0.4 eV/Å left, counting its held atoms.", "The grains are distorted even in their middles (an atom's neighbours lie up to 0.23 Å from their places), so the two boundaries interact. ", "Its other forms may differ from it only in their grains' thickness."]}, "run_times": ["search for the boundary's low forms, on the learned potential NEP89 (in LAMMPS) and the learned potential PET-MAD, 4 runs: 741 to 1,032 s each on 16 vCPUs (AMD EPYC, Intel Xeon).", "r²SCAN relaxation of the bulk, in our DFT code (1 atoms): 13 s on 16 vCPUs (AMD EPYC).", "r²SCAN relaxation of one form of the boundary, with single points of it and of the perfect crystal, in our DFT code, 4 runs (64 to 70 atoms): 208 to 317 s each on 16 vCPUs (AMD EPYC).", "r²SCAN single points of the bicrystal and the perfect crystal, in our DFT code, 3 runs (35 to 68 atoms): 1,188 to 1,413 s each on 16 vCPUs (AMD EPYC).", "search for the weakest cut, on the learned potential PET-MAD, 2 runs (70 atoms): 60 to 122 s each on 16 vCPUs (AMD EPYC).", "r²SCAN relaxation and single point of the cleaved cell, in our DFT code, 4 runs (70 atoms): 1,157 to 1,815 s each on 16 vCPUs (AMD EPYC).", "PBEsol relaxation of the bulk, in our DFT code (1 atoms): 12 s on 16 vCPUs (AMD EPYC).", "PBEsol single points of the bicrystal and the perfect crystal, in our DFT code (70 atoms): 836 s on 16 vCPUs (AMD EPYC).", "PBEsol single point of the cleaved cell, in our DFT code (70 atoms): 805 s on 16 vCPUs (AMD EPYC).", "RPBE relaxation of the bulk, in our DFT code (1 atoms): 13 s on 16 vCPUs (AMD EPYC).", "RPBE single points of the bicrystal and the perfect crystal, in our DFT code (35 atoms): 1,214 s on 16 vCPUs (Intel Xeon).", "RPBE single point of the cleaved cell, in our DFT code (70 atoms): 789 s on 16 vCPUs (AMD EPYC)."]}